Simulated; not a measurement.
{"formula": "Nb4Mo11B20", "space_group": "Immm", "property": "orbital make-up of the electronic states", "method": {"name": "r²SCAN, with Löwdin's projections of the states", "program": "our DFT code", "known_error": "In our tests on 61 crystals, our DFT code and VASP agreed within 0.05 eV on a centre and 1 point on a share nine times in ten, but another choice of orbitals often changes a share by 10 to 60% of itself, and typically moves a centre by 0.1 eV, or by 0.3 for an early metal's d and 0.7 for a metal's p."}, "notes": ["Our DFT code projects the states on free atoms' orbitals, made orthogonal by Löwdin's method, and our own script averages over energy, so counts and shares are approximate.", "A shell's centre is the mean energy of the middle 80% of its filled states, over all its element's atoms, and its marks are the means around their 10% and 90% points. Its count includes its share of the bonds, so a formally empty shell has one too.", "Energies are from the Fermi level, and states are counted down to −17 eV. A shell may have gaps between its marks, so its centre is a mean and needn't be a level. Weight in a distant band can pull a mark far out, and the centre too.", "Densities of states are of both spins, and are converged to about 5%, except beside narrow peaks and in dips. Those at the Fermi level are averaged over about 0.1 eV, so beside a steep edge they take in its tail.", "The rest of the states lies in shells that aren't named, such as most elements' outer s, or in no orbital, as between the atoms. Most metals' empty p shells aren't projected on, so their neighbours' counts and shares take in part of that weight."], "values": {"filled_shells": {"Nb 4d": {"electrons_per_atom": 4.1, "centre_eV": -4.55, "lower_mark_eV": -10.1, "upper_mark_eV": -0.9}, "Mo 4d": {"electrons_per_atom": 5.1, "centre_eV": -3.83, "lower_mark_eV": -7.8, "upper_mark_eV": -0.7}, "B 2p": {"electrons_per_atom": 2.4, "centre_eV": -5.8, "lower_mark_eV": -10.2, "upper_mark_eV": -2.9}}, "states_at_the_fermi_level_per_eV_per_atom": 0.37, "mean_states_per_eV_per_atom_in_ranges_from_the_fermi_level": {"−1.5 to 0 eV": 0.3, "−0.3 to 0 eV": 0.34, "0 to 0.3 eV": 0.38, "0 to 1.5 eV": 0.49}, "shares_at_the_fermi_level_percent": {"Mo 4d": 69, "B 2p": 14, "Nb 4d": 14, "the rest": 3}, "states_at_the_fermi_level_per_eV_per_atom_of_its_element": {"Nb 4d": 0.44, "Mo 4d": 0.8, "B 2p": 0.09}}, "structure": {"cell": {"a": 3.089, "b": 3.188, "c": 69.53}, "sites": [["Nb", "4i", 0, 0, 0.1999], ["Nb", "4i", 0, 0, 0.4003], ["Mo", "2a", 0, 0, 0], ["Mo", "4j", 0.5, 0, 0.0365], ["Mo", "4j", 0.5, 0, 0.1627], ["Mo", "4j", 0.5, 0, 0.2371], ["Mo", "4j", 0.5, 0, 0.3631], ["Mo", "4j", 0.5, 0, 0.4375], ["B", "4i", 0, 0, 0.0864], ["B", "4i", 0, 0, 0.1129], ["B", "4i", 0, 0, 0.2869], ["B", "4i", 0, 0, 0.3134], ["B", "4i", 0, 0, 0.4871], ["B", "4j", 0.5, 0, 0.0726], ["B", "4j", 0.5, 0, 0.1266], ["B", "4j", 0.5, 0, 0.2731], ["B", "4j", 0.5, 0, 0.3271], ["B", "4j", 0.5, 0, 0.4732]], "relaxed_in": "r²SCAN", "starting_structure": "a calculated one from the Materials Project"}, "ground_state": {"method": "r²SCAN", "program": "our DFT code", "energy_above_hull_meV_per_atom": 22, "magnetic_order": "none"}, "notes_on_the_results": {"notes": ["Within 1.5 eV of the Fermi level the density of states, per eV and atom and averaged over about 0.1 eV, is highest (0.68) at the upper end of that range. Within 1.5 eV of the Fermi level it is lowest (0.18) at the lower end of that range."]}, "run_times": {"this_property": ["Our DFT code, r²SCAN single point with density of states (35 atoms, 12×12×12 k-mesh, 21×21×21 k-mesh for the density of states): 7.8 min on 16 vCPUs (AMD EPYC)."]}}